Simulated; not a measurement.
{"formula": "C8H18Cd2Cl4N2O6", "space_group": "P2_1/c", "property": "band gap under pressure", "method": {"name": "r²SCAN+rVV10, from cells of slightly less and more volume with the shape and atoms relaxed, at 0 K", "program": "dft", "known_error": "In our tests of r²SCAN on nine mostly stiff crystals without moments, the gap's dE/d ln V was on average 1.0 eV from the measured one and its dE/dP 7 meV per GPa, though a soft crystal's error per GPa can be many times that."}, "notes": ["Its molecules, chains or layers are only weakly bound to one another, so the modulus, and any slope per GPa, is rough.", "The remaining notes are on the crystal's structure and ground state.", "The gap in r²SCAN+rVV10 is typically 20 to 30% too narrow, by our tests."], "caution": "Some of these results are doubtful; see the notes after them.", "structure": {"cell": {"a": 8.583, "b": 14.295, "c": 7.196, "beta": 109.87}, "sites": [["N", "4e", 0.1433, 0.0136, 0.179], ["H", "4e", 0.0138, 0.1359, 0.0557], ["H", "4e", 0.0345, 0.5946, 0.7923], ["H", "4e", 0.0862, 0.5093, 0.279], ["H", "4e", 0.141, 0.099, 0.4182], ["H", "4e", 0.2037, 0.1208, 0.0142], ["H", "4e", 0.2271, 0.5323, 0.65], ["H", "4e", 0.3241, 0.1055, 0.3584], ["H", "4e", 0.3704, 0.5631, 0.4172], ["H", "4e", 0.4769, 0.5682, 0.6445], ["Cd", "4e", 0.3592, 0.7464, 0.0287], ["C", "4e", 0.0058, 0.0399, 0.8194], ["C", "4e", 0.0926, 0.0849, 0.0174], ["C", "4e", 0.2302, 0.0579, 0.3752], ["C", "4e", 0.3163, 0.5167, 0.0275], ["O", "4e", 0.3464, 0.003, 0.706], ["O", "4e", 0.3519, 0.5905, 0.9564], ["O", "4e", 0.3701, 0.5864, 0.5465], ["Cl", "4e", 0.1311, 0.7188, 0.1873], ["Cl", "4e", 0.4133, 0.2445, 0.1342]], "relaxed_in": "r²SCAN+rVV10", "starting_structure": "a measured one from the Crystallography Open Database"}, "values": {"gap_slope_with_pressure_meV_per_GPa": 32.3, "gap_slope_with_log_volume_eV": -0.71, "least_direct_gap_slope_with_log_volume_eV": -0.71, "hydrostatic_bulk_modulus_GPa": 21.9}, "ground_state": {"method": "r²SCAN+rVV10", "program": "dft", "energy_above_hull_meV_per_atom": 119, "band_gap_eV": 4.87, "magnetic_order": "none"}, "notes_on_the_results": {"notes": ["With 2% less and more volume (steps of 0.02 in ln V), and the shape and atoms relaxed, the pressure changes by +0.46 and −0.42 GPa, which is a bulk modulus of 21.9 GPa. Each 1% of volume changes a by 0.72%, b by 0.15% and c by 0.34%, and the angles too.", "The r²SCAN+rVV10 gap changes by +11 meV when squeezed and by −17 meV when stretched, so dE/d ln V is −0.71 eV and dE/dP is 32.3 meV per GPa.", "The gap stays direct, so the least direct gap has nearly the same slope.", "A slope of under 1 eV in the volume is within the method's error, so even its sign is unsure."]}, "run_times": {"this_property": ["r²SCAN+rVV10 relaxation in a fixed cell, 9 runs (80 atoms, 48 k-points): from 51 s to 3.2 min (both of those: 7 steps) on 16 vCPUs, summing to 17 min.", "r²SCAN+rVV10 single point with band energies, 3 runs (80 atoms, 12 k-points, bands at 46 k-points): 42 to 60 s each on 16 vCPUs (Intel Xeon), summing to 2.6 min.", "Together these used 5.1 vCPU-hours."]}}